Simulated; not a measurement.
{"material": "amorphous Al₀.₈P₀.₂O₁.₇ on Ge₇Sn", "family": "amorphous insulators on silicon, germanium and other cubic channels", "design": {"channel": "Ge7Sn", "host": "Al", "guest": "P", "share": 0.2, "nitrogen": 0}, "what": "band alignment of amorphous Al₀.₈P₀.₂O₁.₇ and Ge₇Sn(001), as the mean of 10 stacks", "method": "A stack is periodic, with two abrupt interfaces on Ge₇Sn(001), and has no native oxide, interlayer or hydrogen. No fixed charge is added. The insulator has just enough extra anions to take the electrons of the faces' cut bonds. The channel is an unstrained, ordered cell of eight atoms, and not a random alloy. The insulator was melted and quenched between the faces by the learned potential PET-MAD, with every mass set to 25 u, under restraints that keep the channel whole, its back bonds free of anions, the anions apart and the film unpolarised. Then r²SCAN relaxed it for up to about eight steps at one k-point, with the channel's inner planes held, and lined up the two sides by the potentials at their atoms. The insulator's edges are medians over 6 cells of the glass alone, which PET-MAD quenched and r²SCAN relaxed. They are from PBE0 with 1/ε∞ of exact exchange, in one snapshot of PET-MAD's zero-point and 300 K vibrations. The channel's edges are HSE06's at r²SCAN's lattice, with the valence edge raised as spin–orbit coupling raises r²SCAN's. The code is our DFT code, but for the channel's lattice and spin–orbit shift and the glass's ε∞, which are VASP's. VASP is version 6.6.1, in our patched build r9 for the channel, and our patched build r10 for the permittivity. Stacks and cells of the glass are tested by their structures, with limits of our own, and those that fail are left out of the means. A stack fails if no chain of bonds leads through its insulator, if it holds a molecule of N₂, or if it partly crystallised. A cell of the glass fails for either of the last two reasons, and also counts as partly crystallised if neighbouring cations' bond-order vectors q₆ overlap by over 0.5 on average. One with a bond between two anions is also run in r²SCAN on 2×2×2 k-points, and fails unless it has a gap of at least 0.5 eV there. Any that fail several tests are counted under only one. The method's own check against measurements was made without these tests. PET-MAD gives forces in two ways, as the gradient of its energy and by a quicker direct prediction, which needn't agree with it. The glass alone was quenched with the gradient. The stacks, and the glasses in the method's own check against measurements, were quenched with the direct forces. On average, the middles of the stacks' films are 98% as dense as the glass. In 1 of the 10 stacks that count, the potential bends inside the channel as if that had lost electrons to the film. The optical permittivity is from r²SCAN in VASP.", "check_against_measurements": {"summary": "This method failed its check, against internal photoemission from one group on 12 channels and photoemission from seven groups on silicon. Between channels, a change in the insulator's conduction edge over the channel's valence edge was 0.68 eV off (root mean square), where 0.5 was allowed and predicting no change gives 0.70. A change of insulator was 0.69 eV off for electrons, against 0.64, and 0.87 for holes, against 0.92. Without silica, both were about twice as far off as predicting no change. Against internal photoemission, the conduction edges of insulators other than silica lay 0.5 eV too low on silicon, on average, and 0.5 eV too high on germanium. Barriers for holes were 0.7 eV too high on average, and Al₂O₃'s and HfO₂'s on silicon 0.9 to 2.3 eV too high. Nine of the alloy channels weren't compared, SiGe among them. The channel's gap, which the barrier for electrons subtracts, is unchecked, as are the density, the permittivity and the bonds.", "properties": {}}, "caveats": ["The potential feels no long-range field, and it sets where the ions near the interface end up, and so the interface's dipole. Melting eight pairs again in r²SCAN moved their mean barriers by up to 0.7 eV, and the standard errors leave that out.", "A stack has a gap if r²SCAN gives it over 0.3 eV at its one k-point. The others are averaged in, and the mean is unsound if they are the majority.", "By our own rule, a cell is partly crystallised if its cations' strongest Bragg peak is over half a perfect crystal's. Glassy ones have 0.15 to 0.4 of it, and some lie between.", "The hybrid's gaps of these glasses can miss those of real films by about 2 eV either way. Silica's is 9.9 eV against a measured 8.9 (Afanas'ev and Stesmans, 2000)."], "caution": "Some of these results are doubtful; see the notes after them.", "against_photoemission": "This very pair wasn't compared. In the check's Al₂O₃ on Ge₇Sn, the insulator's conduction edge over the channel's valence edge is within 0.1 eV of one group's measured value, and the barrier for holes is 0.97 eV above what follows from that group's gap of the insulator. This design may miss by another amount.", "percent_of_stacks_with_a_gap": 80.0, "channel_gap_ev": 0.019, "values": {"electron_barrier_ev": 3.707, "hole_barrier_ev": 4.254, "insulator_gap_ev": 7.98, "density_g_cm3": 2.53, "optical_permittivity": 2.348}, "standard_errors_of_sampling": {"electron_barrier_ev": 0.168, "hole_barrier_ev": 0.182, "insulator_gap_ev": 0.093, "density_g_cm3": 0.014, "optical_permittivity": 0.012}, "standard_deviation_between_stacks_ev": 0.523, "with_the_glass_edges_from": {"r2scan": {"electron_barrier_ev": 2.682, "hole_barrier_ev": 2.0}, "hse06": {"electron_barrier_ev": 2.919, "hole_barrier_ev": 2.857}, "dielectric_dependent_pbe0_at_rest": {"electron_barrier_ev": 3.854, "hole_barrier_ev": 4.461}}, "tests_of_the_structures": {"stacks": {"calculated": 10, "passed": 10}, "cells_of_the_glass": {"calculated": 6, "passed": 6}}, "definitions": "The barrier for holes is the channel's valence edge less the insulator's, and that for electrons is the insulator's conduction edge less the channel's. By our own rule, the glass's valence edge passes over one filled level for every 20 anions, which in oxides usually puts it 0.2 to 0.7 eV under the highest, and with nitrogen can put it further. Its conduction edge passes over up to as many empty levels that are spread over fewer than ten atoms.", "notes_on_the_results": {"caveats": ["The channel has next to no gap in this calculation, and any that the real one has would lower the barrier for electrons."]}, "run_times": ["r²SCAN and HSE06 on the channel's crystal in our DFT code (8 atoms): 55 s on 16 vCPUs (Intel Xeon).", "melt and quench of the insulator on the channel with PET-MAD, 10 runs (255 atoms): 953 to 1,675 s each on 16 vCPUs (AMD EPYC).", "r²SCAN relaxation of the stack in our DFT code, 10 runs (255 atoms): 288 to 843 s each on 16 vCPUs (AMD EPYC, Intel Xeon).", "melt, quench and vibrations of the glass with PET-MAD, on its energy's gradient, 6 runs (119 atoms): 1,978 to 2,913 s each on 4 vCPUs (Intel Xeon).", "r²SCAN relaxation of the glass in our DFT code, 6 runs (119 atoms): 115 to 256 s each on 16 vCPUs (AMD EPYC).", "levels of the glass in our DFT code, once with HSE06 and twice with dielectric-dependent PBE0, 6 runs (119 atoms): 164 to 231 s each on 16 vCPUs (AMD EPYC)."]}